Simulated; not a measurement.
{"formula": "Sr2AgZn4Ga3", "space_group": "P-4m2", "property": "electric field gradients and quadrupole couplings", "method": {"name": "r²SCAN", "program": "dft", "known_error": "In our tests on 74 crystals, 83 quadrupole couplings of various elements lay typically 10% from the measured ones, and within 25% four times in five, though small ones can be far off."}, "notes": ["The gradients are for atoms at rest. Vzz is the tensor's principal value of largest size. A coupling is the size of eQVzz/h, for the isotope's tabulated quadrupole moment Q (Stone, IAEA, INDC(NDS)-0833, 2021). A site's number counts its element's sites in the structure's order.", "At Sr, Ag, Zn1, Zn2 and Zn3, a coarser mesh of k-points may change the gradient by up to a quarter, or by 0.04 × 10²¹ V/m² where it is small."], "values": {"sites": {"Sr": {"Vzz_1e21_V_per_m2": 1.66, "asymmetry": 0.47, "isotope": "87Sr", "quadrupole_coupling_size_MHz": 12.2, "highest_NQR_line_MHz": 2.0}, "Ag": {"Vzz_1e21_V_per_m2": 7.9, "asymmetry": 0.0}, "Zn1": {"Vzz_1e21_V_per_m2": -1.95, "asymmetry": 0.0, "isotope": "67Zn", "quadrupole_coupling_size_MHz": 5.76, "highest_NQR_line_MHz": 1.73}, "Zn2": {"Vzz_1e21_V_per_m2": -1.31, "asymmetry": 0.0, "isotope": "67Zn", "quadrupole_coupling_size_MHz": 3.87, "highest_NQR_line_MHz": 1.16}, "Zn3": {"Vzz_1e21_V_per_m2": 2.64, "asymmetry": 0.12, "isotope": "67Zn", "quadrupole_coupling_size_MHz": 7.8, "highest_NQR_line_MHz": 2.33}, "Ga1": {"Vzz_1e21_V_per_m2": -2.26, "asymmetry": 0.0, "Vzz_axis": "along c", "isotope": "69Ga", "quadrupole_coupling_size_MHz": 9.35, "highest_NQR_line_MHz": 4.67}, "Ga2": {"Vzz_1e21_V_per_m2": 1.34, "asymmetry": 0.22, "Vzz_axis": "along c (towards a neighbouring Zn)", "isotope": "69Ga", "quadrupole_coupling_size_MHz": 5.54, "highest_NQR_line_MHz": 2.79}}}, "structure": {"cell": {"a": 4.414, "c": 10.536}, "sites": [["Sr", "2g", 0, 0.5, 0.2525], ["Ag", "1a", 0, 0, 0], ["Zn", "1c", 0.5, 0.5, 0.5], ["Zn", "1d", 0, 0, 0.5], ["Zn", "2g", 0, 0.5, 0.8699], ["Ga", "1b", 0.5, 0.5, 0], ["Ga", "2g", 0, 0.5, 0.6298]], "relaxed_in": "r²SCAN", "starting_structure": "a calculated one from the Alexandria database"}, "ground_state": {"method": "r²SCAN", "program": "dft", "energy_above_hull_meV_per_atom": 32, "magnetic_order": "none"}, "notes_on_the_results": {"notes": ["By Löwdin's projections, Ga1's p orbital along the axis of Vzz holds 0.99 electrons, and the two across it 1.00 each on average; Ga2's p orbital along the axis of Vzz holds 0.98 electrons, and the two across it 1.02 each on average. These counts move charge from anions to cations, so they compare only between sites with like neighbours, and to about 0.03 electron. In our tests an imbalance of under 0.2 electron followed the gradient poorly."]}, "run_times": {"this_property": ["r²SCAN single point with electric field gradients, 2 runs (10 atoms): 17 s (968 k-points) and 27 s (1,960 k-points) on 16 vCPUs (AMD EPYC).", "r²SCAN single point (10 atoms, 432 k-points): 47 s on 4 vCPUs (AMD EPYC).", "Together these used 15 vCPU-minutes."]}}